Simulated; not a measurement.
{"formula": "CsK2Ag3P2", "space_group": "R-3m", "property": "Bader charges", "method": {"name": "r²SCAN+rVV10, with Bader's analysis of the density", "program": "our DFT code", "known_error": "In our tests on over 100 crystals, our DFT code's and VASP's mean charges of an element differed by 0.01 e in the median, and by about 0.3 e at most, in perchlorates, where our DFT code's match a calculation with all the electrons."}, "notes": ["A Bader charge is not an oxidation state: in a salt it's usually smaller, and in an alloy it also counts how the atoms share the space.", "Our own script averages the atoms' charges, and gives any maximum of the density on a bond between two like atoms of a non-metal or metalloid to those atoms.", "The remaining notes are on the crystal's structure and ground state.", "The gap in r²SCAN+rVV10 is typically 20 to 30% too narrow, by our tests."], "structure": {"cell": {"a": 5.948, "c": 21.074}, "sites": [["Cs", "3a", 0, 0, 0], ["K", "6c", 0, 0, 0.4072], ["Ag", "9d", 0.5, 0, 0.5], ["P", "6c", 0, 0, 0.2497]], "relaxed_in": "r²SCAN+rVV10", "starting_structure": "a calculated one, made by putting other elements into a structure from the Materials Project or the Crystallography Open Database and relaxing it with the learned potential PET-OMat"}, "values": {"mean_charges_e": {"Cs": 0.72, "K": 0.77, "Ag": -0.1, "P": -0.99}, "mean_basin_volumes_Å3": {"Cs": 36.5, "K": 21.0, "Ag": 24.4, "P": 31.8}}, "ground_state": {"method": "r²SCAN+rVV10", "program": "our DFT code", "energy_above_hull_meV_per_atom": 0, "magnetic_order": "none"}, "run_times": {"this_property": ["Our DFT code, r²SCAN+rVV10 single point with Bader charges (8 atoms, 196 k-points): 30 s on 4 vCPUs (Intel Xeon)."]}}